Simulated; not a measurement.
{"formula": "RbTiBr3", "space_group": "P-1", "property": "effective masses", "method": {"name": "r²SCAN+U+rVV10 without spin–orbit coupling or phonons, as the bare bands' conductivity masses, averaged over each edge's carriers at 300 K", "program": "The DFT code and BoltzTraP2 26.3.1"}, "notes": ["A carrier's mass is the harmonic mean over directions.", "The distance to the next band is the least at one k-point, among the states within 0.1 eV of the edge.", "The moments are held in their order, which a real crystal may have lost at 300 K. Another order, even of nearly the same energy, can halve or double a heavy mass.", "Values are capped at 50 mₑ. A heavier mass is only rough, and the interpolation's noise can make it far too light.", "These masses can depend strongly on the U, and with the same U two codes differed by a quarter in one of our tests. Real carriers in such a crystal may hop as small polarons, which are left out.", "The remaining notes are on the crystal's structure and ground state.", "In our tests on five chlorides and bromides, the gap in r²SCAN with a U was up to 1.5 eV too narrow.", "r²SCAN+U+rVV10 can choose the wrong magnetic order, or give one to a crystal that really has none.", "With a U, an order of the d orbitals can distort a crystal far more than it really does."], "caution": "Some of these results are doubtful; see the notes after them.", "values": {"electron_mass_mₑ": 11, "electron_masses_by_direction_mₑ": {"at 12° from [011]": 7.7, "at 4° from [01−1]": 9.6, "at 12° from the normal to the bc plane": 35}, "electron_density_of_states_mass_mₑ": 8.5, "effective_density_of_conduction_states_at_300_K_per_cm3": 6.2e+20, "distance_to_the_next_conduction_band_of_its_spin_eV": 0.0, "hole_mass_mₑ": 6.5, "hole_masses_by_direction_mₑ": {"along a": 2.7, "at 7° from c": 13, "normal to the ac plane": "over 50"}, "hole_density_of_states_mass_mₑ": 12, "effective_density_of_valence_states_at_300_K_per_cm3": 1e+21, "distance_to_the_next_valence_band_of_its_spin_eV": 0.0}, "structure": {"cell": {"a": 6.451, "b": 7.447, "c": 7.452, "alpha": 60.03, "beta": 84.05, "gamma": 85.25}, "sites": [["Rb", "2i", 0.2453, 0.3397, 0.3326], ["Ti", "1a", 0, 0, 0], ["Ti", "1d", 0.5, 0, 0], ["Br", "2i", 0.222, 0.8349, 0.3359], ["Br", "2i", 0.237, 0.3357, 0.8322], ["Br", "2i", 0.2905, 0.8312, 0.8318]], "relaxed_in": "r²SCAN+U+rVV10 (U = 1.4 eV on Ti)", "starting_structure": "a calculated one from the Materials Project"}, "ground_state": {"method": "r²SCAN+U+rVV10", "program": "dft", "energy_above_hull_meV_per_atom": 0, "magnetic_order": "antiferromagnetic"}, "notes_on_the_results": {"notes": ["Holes: 2.68 mₑ along a, 13.2 at 7° from c and 82 normal to the ac plane, with a harmonic mean of 6.51. Their density-of-states mass, with all bands and valleys, is 11.7 mₑ. At the edge's own wavevector, the next band of its spin lies 0.01 eV lower. Among the states within 0.1 eV of the edge, that vertical distance falls to zero.", "The magnetic cell is twice as large as the crystal's primitive cell. That folds the bands, so the next band can be the same one, brought from another wavevector.", "The remaining notes are on the crystal's structure and ground state.", "The crystal's relaxation began in space group P6_3/mmc with 10 atoms in the primitive cell, and didn't keep that symmetry."], "on_the_method": {"known_error": "We have no test on magnets or on bands as narrow as its electrons' and holes', whose masses depend strongly on the functional and the U, and whose real carriers often hop as small polarons."}}, "run_times": {"this_property": ["r²SCAN+U+rVV10 single point with band energies, 5 runs (20 atoms, 72 k-points, spin-polarised): from 58 s (bands at 50 k-points) to 4.8 min (bands at 301 k-points) on 16 vCPUs, summing to 12 min.", "BoltzTraP2, band interpolation and Boltzmann transport (20 atoms, 12 bands, 574 irreducible k-points): 7 s on 4 vCPUs (AMD EPYC).", "Together these used 3.2 vCPU-hours."]}}